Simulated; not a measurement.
{"formula": "Cs2NaSnSb2", "space_group": "Ibam", "property": "electric field gradients and quadrupole couplings", "method": {"name": "r²SCAN+rVV10", "program": "dft", "known_error": "In our tests on 74 crystals, 83 quadrupole couplings of various elements lay typically 10% from the measured ones, and within 25% four times in five, though small ones can be far off."}, "notes": ["The gradients are for atoms at rest. Vzz is the tensor's principal value of largest size. A coupling is the size of eQVzz/h, for the isotope's tabulated quadrupole moment Q (Stone, IAEA, INDC(NDS)-0833, 2021).", "Spin–orbit coupling is left out, which can move the gradients at and beside Sn and Sb. In our tests it moved some heavy elements' by next to nothing, and Bi's in Bi₂Se₃ by over half."], "caution": "Some of these results are doubtful; see the notes after them.", "values": {"sites": {"Cs": {"Vzz_1e21_V_per_m2": -2.13, "asymmetry": 0.65, "isotope": "133Cs", "quadrupole_coupling_size_MHz": 0.177, "highest_NQR_line_MHz": 0.036}, "Na": {"Vzz_1e21_V_per_m2": 0.59, "asymmetry": 0.17, "isotope": "23Na", "quadrupole_coupling_size_MHz": 1.49, "highest_NQR_line_MHz": 0.747}, "Sn": {"Vzz_1e21_V_per_m2": -0.26, "asymmetry": 0.21}, "Sb": {"Vzz_1e21_V_per_m2": -26.4, "asymmetry": 0.76, "Vzz_axis": "at 90° to its shortest bond (to Sn)", "isotope": "121Sb", "quadrupole_coupling_size_MHz": 347, "highest_NQR_line_MHz": 95.6}}}, "structure": {"cell": {"a": 7.444, "b": 17.083, "c": 7.449}, "sites": [["Cs", "8j", 0.2353, 0.1723, 0], ["Na", "4a", 0, 0, 0.25], ["Sn", "4b", 0.5, 0, 0.25], ["Sb", "8j", 0.2281, 0.405, 0]], "relaxed_in": "r²SCAN+rVV10", "starting_structure": "a calculated one from the Open Quantum Materials Database"}, "ground_state": {"method": "r²SCAN+rVV10", "program": "dft", "energy_above_hull_meV_per_atom": 0, "magnetic_order": "none"}, "notes_on_the_results": {"notes": ["By Löwdin's projections, Sb's p orbital along the axis of Vzz holds 1.51 electrons, and the two across it 1.15 each on average. These counts move charge from anions to cations, so they compare only between sites with like neighbours, and to about 0.03 electron. In our tests such counts followed large changes of a gradient, but not always those of about 10%.", "At Cs, Na and Sn, a coarser mesh of k-points may change the gradient by up to a quarter, or by 0.04 × 10²¹ V/m² where it is small."]}, "run_times": {"this_property": ["r²SCAN+rVV10 single point with electric field gradients, 2 runs (12 atoms): 14 s (392 k-points) and 17 s (200 k-points) on 16 vCPUs.", "r²SCAN+rVV10 single point (12 atoms, 200 k-points): 25 s on 16 vCPUs (Intel Xeon).", "Together these used 15 vCPU-minutes."]}}